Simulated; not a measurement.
{"material": "amorphous SiO₂/largely crystalline HfO₂ with an oxide layer of 50% Gd and 50% Ho", "family": "dipole layers between amorphous silica and largely crystalline hafnia", "design": {"dopant": "Ho", "codopant": "Gd", "share": 50}, "added_cations_1e14_per_cm2": {"Gd": 3.63, "Ho": 3.63}, "method": "Learned potentials made this structure. NEP89 quenched the two films, and PET-MAD relaxed them, and then, with every mass set to 25 u, melted the middle of the stack at 5000 K, held it at 3200 K for 4.5 ps, cooled it to 1400 K in 9 ps and then to 100 K, and relaxed it. r²SCAN in VASP at 420 eV (PAW, Γ point, dipole correction) then relaxed it for up to 12 steps, towards 0.12 eV/Å. Atoms tagged 0 stayed where the potentials put them, and those tagged 2 moved as one body. A threshold shift is the vacuum step of a blank, which is the same stack with a layer of HfO₂, less this stack's. The learned potential is poor for open 4f shells, so it melted Y in place of Gd, and only the DFT relaxation tells the two apart. There Gd is trivalent, with its 4f electrons held in the core, so their levels are left out of the gap. The learned potential is poor for open 4f shells, so it melted Y in place of Ho, and only the DFT relaxation tells the two apart. There Ho is trivalent, with its 4f electrons held in the core, so their levels are left out of the gap. Our DFT code has no PAW file of Eu, Gd or Yb with 4f in the core, so VASP calculated these cells. The undoped ones are our DFT code's.", "check_against_measurements": "This method missed its check: for six elements, differences between mean shifts were 0.32 V off, where 0.25 was allowed and predicting no change gives 0.44. That supports a large change's direction, and not its size. The other quantities are unchecked. Measured with Gd alone, in other stacks: about −0.35 V from a cap of unknown dose, though +0.11 V without the gate's silicon overlayer (Caraveo-Frescas et al., Applied Physics Letters, 2012). No measured shift was compared for Ho.", "limits": "There is no silicon channel, gate metal or fixed charge, and the layer was put at the interface by hand. The potentials have no explicit long-range electrostatics. PET-MAD's energies favour large dipoles more than r²SCAN's do, so it probably exaggerates differences between layers. The slab's free faces can set its gap. The melt's height is fixed by an assumed volume for each oxide, which the added thickness mostly repeats.", "note": "This is one small glass. Its step scatters from glass to glass by 0.6 to 1.2 V, depending on the layer, so only the mean of many is a prediction. A state's shares are of its weight inside VASP's PAW spheres, and another division would give other shares.", "caution": "Some of these results are doubtful; see the notes after them.", "zero_of_the_shifts": "The blank only adds HfO₂ to HfO₂, which should shift nothing, yet its vacuum step lies 0.26 ± 0.05 V from that of the stack with no layer, for an unknown cause. So the zero of these shifts is unsure by about that much, and those from the blank were mostly more negative than the measured ones.", "threshold_shift_of_all_cells_V": {"mean": -0.358, "standard_error": 0.07, "cells": 127, "mean_from_the_stack_with_no_layer": -0.099}, "r2SCAN": {"vacuum_step_hafnia_less_silica_eV": -1.227, "slab_gap_eV": 4.367, "highest_filled_state_shares": {"O": 0.92, "Si": 0.0, "Hf": 0.02, "Gd": 0.01, "Ho": 0.04}, "lowest_empty_state_shares": {"O": 0.15, "Si": 0.0, "Hf": 0.85, "Gd": 0.0, "Ho": 0.0}, "threshold_shift_V": -0.318, "largest_force_left_eV_per_angstrom": 0.481, "dopants": {"Gd": {"effective_coordination_number": 5.93, "oxygen_bond_angstrom": 2.331, "share_of_its_oxygens_on_Si": 0.24, "share_of_its_oxygens_on_Hf": 0.76}, "Ho": {"effective_coordination_number": 4.4, "oxygen_bond_angstrom": 2.186, "share_of_its_oxygens_on_Si": 0.65, "share_of_its_oxygens_on_Hf": 0.47}}, "Si_O_Si_bridges": 42, "oxygens_on_one_Si": 14, "O_O_bonds": 0}, "structure_from_the_learned_potentials": {"cell_angstrom": [10.5, 10.5, 29.0], "elements": "O Si Si Si O O O Si O O O O O O O Si O O Si Si O O Si O O Si O O Si O Si O Si O Si O O O Si O O O O O Si Si O O O Si O O O O Si O O Si O O O O O Si O Si O Si Si Si O O O O O Hf O Hf O O Hf Hf Hf Hf Hf O O O Hf O O O O Hf O Hf O O O O O O O O O O O O O Hf O Hf Hf O Hf Hf O O O O Hf Hf O O O Hf O O Hf O Hf Hf Hf O O O Hf O O O O Hf O O O Gd Ho Gd Ho Gd O O O O Ho Ho O O O O O O O Gd", "tags": "11101010011010101100010010001110100001111110111101101010100001010011101011112111111121212122222122121222122212212221111121112221112222112212212111111111111111111111", "positions_angstrom": [[3.832, 10.092, 14.746], [5.76, 9.72, 9.946], [8.007, 1.227, 18.855], [6.634, 8.382, 7.358], [0.31, 3.258, 17.881], [3.826, 2.789, 8.673], [0.823, 9.536, 12.181], [9.465, 2.589, 8.126], [0.504, 2.255, 7.662], [10.082, 4.532, 12.292], [2.106, 7.565, 9.697], [0.215, 10.23, 7.619], [6.376, 9.74, 11.471], [9.564, 5.928, 5.938], [8.738, 9.306, 12.592], [0.152, 10.073, 5.984], [0.045, 1.724, 11.862], [5.367, 0.794, 9.678], [8.408, 1.641, 5.689], [4.251, 2.934, 7.133], [5.741, 6.997, 7.36], [3.358, 1.483, 11.147], [5.97, 5.375, 7.281], [7.142, 5.053, 6.217], [6.628, 5.445, 11.271], [5.689, 0.572, 5.951], [8.088, 7.968, 6.815], [10.138, 7.206, 8.249], [9.288, 1.36, 10.925], [2.186, 7.937, 14.548], [5.633, 4.967, 10.148], [8.391, 1.663, 7.324], [3.612, 7.435, 10.378], [6.766, 9.087, 8.8], [2.854, 0.858, 5.997], [1.548, 0.157, 5.325], [4.211, 0.313, 5.281], [1.321, 1.004, 9.842], [0.52, 7.047, 9.632], [1.718, 3.407, 11.013], [4.342, 6.002, 10.004], [8.977, 8.339, 16.054], [2.078, 5.442, 12.546], [4.683, 4.481, 6.834], [9.933, 9.215, 11.469], [1.659, 1.827, 11.312], [4.444, 8.758, 9.869], [9.142, 2.4, 9.704], [3.076, 2.492, 6.072], [7.462, 10.35, 12.55], [0.635, 5.52, 10.131], [6.43, 4.784, 8.717], [10.085, 7.816, 10.708], [9.149, 4.119, 7.729], [9.875, 4.641, 13.91], [2.651, 0.53, 7.607], [3.609, 7.671, 12.004], [9.586, 7.378, 6.715], [9.504, 0.503, 5.29], [8.792, 3.213, 5.29], [6.974, 1.133, 5.1], [5.241, 3.387, 10.684], [6.045, 9.573, 6.445], [4.419, 2.085, 10.032], [5.433, 1.809, 6.988], [8.686, 4.574, 6.235], [9.418, 10.337, 10.386], [0.894, 1.913, 14.428], [1.036, 4.779, 11.528], [1.196, 0.878, 8.241], [9.196, 0.968, 17.729], [10.424, 8.464, 5.818], [8.568, 2.437, 20.128], [1.397, 7.985, 20.328], [5.026, 5.185, 19.706], [4.804, 6.644, 18.18], [10.113, 1.274, 22.084], [3.082, 3.924, 19.753], [1.38, 2.661, 20.299], [8.445, 5.013, 19.312], [4.885, 1.485, 18.35], [1.436, 6.74, 18.699], [10.038, 9.194, 19.861], [6.521, 9.221, 19.75], [6.613, 5.053, 23.473], [1.219, 10.334, 19.483], [4.864, 9.005, 23.837], [4.827, 10.494, 19.95], [4.864, 7.637, 22.367], [3.655, 4.389, 15.299], [3.108, 3.803, 21.887], [6.612, 6.521, 22.078], [10.116, 3.802, 21.89], [10.112, 5.052, 23.476], [3.111, 1.274, 22.082], [6.676, 4.07, 19.74], [4.86, 3.756, 23.838], [1.365, 9.002, 23.839], [4.82, 2.688, 20.145], [10.112, 6.522, 22.083], [6.852, 2.501, 18.506], [1.365, 3.755, 23.85], [1.362, 0.944, 23.9], [8.362, 0.948, 23.898], [4.269, 7.228, 16.239], [8.359, 6.2, 23.897], [6.62, 3.8, 21.89], [4.864, 0.946, 23.892], [0.87, 6.2, 16.797], [4.863, 2.387, 22.366], [6.62, 9.05, 21.884], [10.208, 3.75, 19.7], [1.362, 7.636, 22.364], [1.362, 6.198, 23.897], [8.363, 7.639, 22.365], [0.299, 7.658, 15.554], [5.096, 2.333, 16.525], [4.797, 7.926, 20.169], [10.198, 0.927, 14.815], [3.013, 5.355, 18.182], [10.113, 10.299, 23.47], [3.134, 9.406, 19.774], [8.359, 10.448, 19.936], [6.262, 5.33, 17.325], [3.114, 6.522, 22.082], [6.615, 10.302, 23.469], [10.115, 9.051, 21.883], [3.039, 7.989, 18.305], [5.632, 4.286, 15.577], [8.255, 7.924, 20.184], [1.362, 2.389, 22.374], [8.365, 2.391, 22.371], [3.112, 10.298, 23.469], [8.368, 3.756, 23.848], [1.967, 1.934, 15.713], [1.157, 5.195, 19.899], [3.112, 5.051, 23.474], [6.616, 1.273, 22.079], [3.021, 2.628, 18.224], [4.864, 6.199, 23.9], [8.366, 9.005, 23.84], [3.177, 8.942, 16.26], [3.112, 9.05, 21.882], [10.165, 7.774, 18.452], [6.715, 0.19, 18.196], [8.227, 6.82, 17.951], [6.984, 3.904, 12.672], [1.882, 4.141, 16.552], [4.069, 1.733, 14.712], [1.181, 1.11, 17.706], [0.495, 3.542, 14.55], [6.424, 7.928, 18.18], [7.943, 1.364, 11.908], [1.214, 9.32, 16.527], [2.714, 9.432, 12.934], [8.497, 10.454, 15.729], [7.046, 0.054, 14.078], [5.752, 2.858, 14.065], [10.238, 6.122, 14.417], [8.391, 4.178, 14.284], [2.004, 1.548, 13.203], [5.728, 5.482, 14.038], [3.491, 10.487, 17.735], [3.627, 6.202, 13.808]]}, "structure_after_r2SCAN": {"cell_angstrom": [10.5, 10.5, 29.0], "elements": "O Si Si Si O O O Si O O O O O O O Si O O Si Si O O Si O O Si O O Si O Si O Si O Si O O O Si O O O O O Si Si O O O Si O O O O Si O O Si O O O O O Si O Si O Si Si Si O O O O O Hf O Hf O O Hf Hf Hf Hf Hf O O O Hf O O O O Hf O Hf O O O O O O O O O O O O O Hf O Hf Hf O Hf Hf O O O O Hf Hf O O O Hf O O Hf O Hf Hf Hf O O O Hf O O O O Hf O O O Gd Ho Gd Ho Gd O O O O Ho Ho O O O O O O O Gd", "tags": "11101010011010101100010010001110100001111110111101101010100001010011101011112111111121212122222122121222122212212221111121112221112222112212212111111111111111111111", "positions_angstrom": [[3.826, 9.811, 14.21], [5.668, 9.744, 9.819], [7.999, 1.012, 18.393], [6.634, 8.382, 7.358], [0.252, 3.068, 17.264], [3.826, 2.789, 8.673], [0.331, 8.82, 12.87], [9.465, 2.589, 8.126], [0.504, 2.255, 7.662], [10.228, 4.517, 11.822], [2.017, 7.761, 9.63], [0.215, 10.23, 7.619], [6.057, 9.721, 11.399], [9.564, 5.928, 5.938], [8.308, 8.956, 12.447], [0.152, 10.073, 5.984], [0.052, 1.734, 11.906], [5.458, 0.841, 9.532], [8.408, 1.641, 5.689], [4.251, 2.934, 7.133], [5.741, 6.997, 7.36], [3.492, 1.443, 11.059], [5.97, 5.375, 7.281], [7.142, 5.053, 6.217], [6.172, 5.685, 11.301], [5.689, 0.572, 5.951], [8.088, 7.968, 6.815], [10.138, 7.206, 8.249], [9.354, 1.153, 10.96], [2.343, 7.637, 14.169], [5.462, 5.047, 10.036], [8.391, 1.663, 7.324], [3.577, 7.495, 10.108], [6.766, 9.087, 8.8], [2.854, 0.858, 5.997], [1.548, 0.157, 5.325], [4.211, 0.313, 5.281], [1.347, 0.833, 9.85], [0.542, 7.001, 9.572], [1.81, 3.25, 10.812], [4.18, 6.027, 9.634], [8.994, 8.218, 15.556], [2.3, 5.349, 12.236], [4.683, 4.481, 6.834], [9.722, 8.812, 11.682], [1.773, 1.701, 11.209], [4.356, 8.821, 9.541], [9.228, 2.154, 9.684], [3.076, 2.492, 6.072], [7.232, 10.197, 12.425], [0.96, 5.461, 9.808], [6.43, 4.784, 8.717], [10.086, 7.526, 10.78], [9.149, 4.119, 7.729], [9.935, 4.439, 13.419], [2.651, 0.53, 7.607], [3.679, 7.68, 11.713], [9.586, 7.378, 6.715], [9.504, 0.503, 5.29], [8.792, 3.213, 5.29], [6.974, 1.133, 5.1], [5.254, 3.438, 10.592], [6.045, 9.573, 6.445], [4.507, 2.093, 9.966], [5.433, 1.809, 6.988], [8.686, 4.574, 6.235], [9.708, 10.087, 10.645], [0.801, 1.685, 13.934], [1.246, 4.707, 11.23], [1.196, 0.878, 8.241], [9.292, 0.618, 17.402], [10.424, 8.464, 5.818], [8.56, 2.26, 19.541], [1.399, 7.842, 19.723], [4.925, 5.015, 19.276], [4.771, 6.45, 17.766], [10.094, 1.113, 21.456], [3.048, 3.755, 19.155], [1.366, 2.515, 19.688], [8.432, 4.806, 18.742], [4.837, 1.261, 17.821], [1.396, 6.61, 18.095], [10.024, 9.147, 19.258], [6.524, 8.998, 19.146], [6.594, 4.892, 22.845], [1.253, 10.195, 18.944], [4.845, 8.844, 23.209], [4.846, 10.292, 19.341], [4.845, 7.476, 21.739], [3.72, 4.248, 14.86], [3.09, 3.642, 21.259], [6.594, 6.36, 21.45], [10.097, 3.641, 21.262], [10.093, 4.89, 22.848], [3.092, 1.112, 21.454], [6.607, 3.915, 19.061], [4.841, 3.595, 23.21], [1.346, 8.841, 23.211], [4.798, 2.513, 19.53], [10.093, 6.36, 21.454], [6.827, 2.221, 17.962], [1.346, 3.594, 23.222], [1.343, 0.783, 23.271], [8.344, 0.787, 23.27], [4.396, 7.028, 15.763], [8.34, 6.039, 23.268], [6.601, 3.639, 21.262], [4.845, 0.785, 23.263], [0.85, 6.159, 16.217], [4.844, 2.226, 21.738], [6.601, 8.889, 21.256], [10.18, 3.568, 19.083], [1.343, 7.475, 21.736], [1.343, 6.037, 23.269], [8.344, 7.478, 21.737], [0.281, 7.616, 14.838], [5.093, 1.995, 15.97], [4.788, 7.734, 19.572], [10.139, 0.797, 14.599], [2.991, 5.21, 17.638], [10.094, 10.138, 22.842], [3.091, 9.249, 19.19], [8.239, 10.282, 19.531], [6.181, 4.887, 17.074], [3.096, 6.361, 21.454], [6.596, 10.141, 22.841], [10.096, 8.89, 21.255], [3.047, 7.8, 17.75], [5.591, 3.924, 15.283], [8.253, 7.762, 19.565], [1.343, 2.228, 21.745], [8.346, 2.23, 21.743], [3.093, 10.137, 22.841], [8.349, 3.595, 23.22], [2.013, 1.773, 15.128], [1.064, 5.036, 19.231], [3.093, 4.89, 22.846], [6.598, 1.112, 21.451], [3.054, 2.471, 17.624], [4.846, 6.038, 23.272], [8.347, 8.844, 23.212], [3.225, 8.704, 15.777], [3.093, 8.889, 21.254], [10.164, 7.707, 17.921], [6.806, -0.079, 17.565], [8.311, 6.643, 17.388], [6.9, 3.953, 12.424], [1.821, 4.024, 15.953], [4.106, 1.43, 14.152], [1.159, 0.899, 17.062], [0.577, 3.351, 14.0], [6.431, 7.651, 17.62], [7.925, 1.085, 11.758], [1.264, 9.147, 15.946], [2.477, 9.178, 12.657], [8.382, 10.262, 15.462], [6.827, 0.01, 13.934], [5.691, 2.724, 13.581], [10.176, 5.911, 13.993], [8.518, 3.818, 13.756], [1.995, 1.053, 12.819], [6.026, 5.267, 13.95], [3.469, 10.286, 17.198], [3.969, 6.141, 13.499]]}, "notes_on_the_results": {"known_limit": "Where our DFT code holds a lanthanide's 4f shell in the core, it uses pslibrary's PAW files with an added f projector. That projector was set by agreement with VASP, so a repeat in VASP isn't wholly independent. "}, "run_times": ["melt and quench of 2 cells with the learned potential PET-MAD, 64 runs (164 atoms): 2,110 to 5,670 s each on 4 vCPUs (AMD EPYC, Intel Xeon).", "r²SCAN relaxation in VASP, 128 runs (164 atoms): 1,532 to 10,243 s each on 16 vCPUs (AMD EPYC, Intel Xeon).", "HSE06 single point in VASP, 4 runs (164 atoms): 1,679 to 2,540 s each on 16 vCPUs (AMD EPYC, Intel Xeon)."]}